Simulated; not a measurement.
{"conductor": "NiSi2 (fluorite)", "boundary": "Σ21 (111) twist boundary", "disorientation_deg": 21.8, "series": ["The resistance of grain boundaries in NiSi2 (fluorite): twist on (111)", "The resistance of the Σ21 (111) twist boundary in cubic conductors"], "method": "Landauer transmission at zero bias between two semi-infinite perfect crystals, from plane-wave PAW DFT in our DFT code, in r²SCAN, PBEsol and LAK (the meta-GGA of Lebeda, Aschebrock and Kümmel), all on one structure. The junction's potential comes from a slab of 378 atoms, with about 15 Å or more of each crystal, k-points that span 57 Å or more, Fermi–Dirac occupations at 300 K and no search for lower electronic states. Each crystal's potential comes from a bulk run of its own. The plane waves fade out smoothly around 480 eV in r²SCAN, 360 eV in PBEsol and 570 eV in LAK. The conductance per area, G, is averaged over the electrons' energies at 300 K, with the atoms at rest, and is summed over 631 inequivalent k-points in r²SCAN, which the program refined. With G₁ and G₂ the perfect crystals' ballistic conductances, the specific resistance is 1/G − (1/G₁ + 1/G₂)/2, a formula that takes the arriving electrons' directions to be randomised. 1 fΩ m² is 10⁻¹⁵ Ω m². In r²SCAN, PBEsol and LAK we left out the program's second self-consistent run, at 300 K and on refined k-points.", "structure_found_by": "The clean boundary is flat, ordered and at 0 K. 2,207 trials on interatomic potentials, ranked by the learned potential PET-MAD, proposed its forms, at the crystal's own composition. r²SCAN relaxed the best in a periodic bicrystal, whose boundaries are about 13 Å apart, and this is the lowest that ended soundly, or the simplest that ties with it. It was then set between two perfect crystals at r²SCAN's lattice, which were held at the offset of that bicrystal's grains, and r²SCAN relaxed the 25 Å between them again, in a slab with about 7 Å or more of each.", "tests": "On 15 ordered grain boundaries in 11 conductors, 25 Å of each crystal in the slab changed the resistance by at most 0.5%. Relaxing a region about 10 Å thicker around each of those boundaries changed its resistance by at most 2%. As a second code, SIESTA with TBtrans repeated 200 of our smaller ordered boundaries in PBEsol, on the same structures and by the same formula. Of those, 95 had a guest, and 183 were drawn at random. It gave no result on 2 more. Our DFT code's whole resistance differed from SIESTA's by a median 1.3%, and by at most 20%.", "lab_check": "We found no usable measurement of the resistance of a boundary or fault in such a compound. On elemental metals' clean boundaries this method missed its lab check, as in earlier studies, since real polycrystals resisted up to several times as much.", "results": {"r²SCAN": {"specific_resistance_fOhm_m2": 3.64, "conductance_per_fOhm_m2": 0.1856, "perfect_crystal's_ballistic_conductance_per_fOhm_m2": 0.572, "percent_of_channels_reflected": 67.5, "percent_that_must_reflect_for_want_of_a_channel_at_the_same_wavevector_of_this_cell": 4.0, "program's_estimate_of_the_k_sum's_error_in_the_conductance_percent": 0.8}, "PBEsol": {"specific_resistance_fOhm_m2": 3.19, "conductance_per_fOhm_m2": 0.2074, "perfect_crystal's_ballistic_conductance_per_fOhm_m2": 0.612, "percent_of_channels_reflected": 66.1, "percent_that_must_reflect_for_want_of_a_channel_at_the_same_wavevector_of_this_cell": 4.0, "program's_estimate_of_the_k_sum's_error_in_the_conductance_percent": 0.7}, "LAK": {"specific_resistance_fOhm_m2": 3.96, "conductance_per_fOhm_m2": 0.173, "perfect_crystal's_ballistic_conductance_per_fOhm_m2": 0.551, "percent_of_channels_reflected": 68.6, "percent_that_must_reflect_for_want_of_a_channel_at_the_same_wavevector_of_this_cell": 5.0, "program's_estimate_of_the_k_sum's_error_in_the_conductance_percent": 0.7}}, "range_across_methods_as_percent_of_their_mean": 21.6, "resistivity_that_one_such_boundary_across_a_line_every_10_nm_would_add_uOhm_cm": {"r²SCAN": 36.4, "PBEsol": 31.9, "LAK": 39.6}, "copper_calculated_likewise": {"boundary": "Σ5 (210)[001] symmetric tilt boundary", "specific_resistance_fOhm_m2": {"r²SCAN": 0.142, "PBEsol": 0.14, "LAK": 0.146}, "this_boundary's_over_that": {"r²SCAN": 26, "PBEsol": 23, "LAK": 27}}, "the_boundary": {"about": "In r²SCAN, for the clean boundary in the periodic bicrystal. A bond joins unlike atoms within 2.92 Å. An atom is disturbed if its neighbours lie, as a root mean square, over a tenth of the shortest bond from their places in either grain.", "lattice_constants_A": [5.386, 5.386, 5.386], "energy_J_m2": 0.736, "excess_volume_A3_per_A2": 0.35, "repeat's_area_A2": 87.9, "the_boundary's_plane_is": "no mirror or glide plane", "disturbed_atoms_per_nm2": 47.8, "net_bonds_missing_per_nm2": 9.1, "shortest_distances_A": {"bicrystal": {"Ni–Ni": 3.48, "Ni–Si": 2.2, "Si–Si": 2.3}, "bulk": {"Ni–Ni": 3.81, "Ni–Si": 2.33, "Si–Si": 2.69}}}, "its_electrons": {"method": "r²SCAN", "percent_reflected_at_0.15_eV_below_the_Fermi_level_at_it_and_0.15_eV_above": [64, 68, 68], "least_and_most_Bader_charge_e": {"between_the_crystals": {"Si": [0.31, 0.61], "Ni": [-1.03, -0.74]}, "in_the_lower_crystal": {"Si": 0.49, "Ni": -0.99}}}, "structure": {"repeat_in_the_plane_A": [[8.7265, 5.0382, 0.0], [-8.7265, 5.0382, 0.0]], "lower_crystal": {"fills_the_heights_below_A": 0.173, "vectors_A": [[1.2466, -3.5987, 0.0], [3.7399, -0.7197, 0.0], [1.6622, -1.4395, 3.1097]], "atoms_A": [["Ni", -0.416, 7.917, -1.382], ["Si", -0.416, 7.917, 0.951], ["Si", -0.416, 7.917, 5.615]]}, "atoms_between_A": [["Si", -0.415, 7.918, 0.951], ["Si", 3.327, 7.194, 0.951], ["Si", -1.66, 1.445, 0.951], ["Si", -6.648, 5.757, 0.948], ["Si", -2.914, 5.038, 0.951], ["Si", 0.829, 4.319, 0.948], ["Si", 4.572, 3.601, 0.948], ["Ni", 1.249, 6.475, 1.728], ["Ni", 4.995, 5.757, 1.737], ["Ni", 0.002, 0.004, 1.728], ["Ni", -4.992, 4.313, 1.737], ["Ni", -1.249, 3.608, 1.737], ["Ni", 2.493, 2.88, 1.719], ["Ni", -2.497, 7.199, 1.728], ["Si", 6.657, 4.315, 2.512], ["Si", 1.654, 8.633, 2.512], ["Si", -3.324, 2.88, 2.514], ["Si", 0.417, 2.166, 2.501], ["Si", -4.576, 6.477, 2.501], ["Si", -0.831, 5.769, 2.512], ["Si", 2.913, 5.036, 2.501], ["Si", 1.251, 6.472, 4.059], ["Si", 5.004, 5.756, 4.071], ["Si", 0.005, 0.01, 4.059], ["Si", -4.999, 4.308, 4.071], ["Si", -1.251, 3.618, 4.071], ["Si", 2.493, 2.881, 4.05], ["Si", -2.502, 7.199, 4.059], ["Ni", 2.928, 5.028, 4.831], ["Ni", 6.673, 4.308, 4.849], ["Ni", 1.64, 8.624, 4.849], ["Ni", -3.324, 2.881, 4.858], ["Ni", 0.416, 2.184, 4.831], ["Ni", -4.591, 6.469, 4.831], ["Ni", -0.833, 5.787, 4.849], ["Si", -0.415, 7.919, 5.695], ["Si", 3.314, 7.192, 5.601], ["Si", -1.65, 1.437, 5.602], ["Si", -6.671, 5.75, 5.597], ["Si", -2.91, 5.053, 5.602], ["Si", 0.834, 4.345, 5.597], ["Si", 4.591, 3.586, 5.597], ["Si", 0.415, 2.193, 7.161], ["Si", 2.937, 5.027, 7.161], ["Si", -4.597, 6.464, 7.161], ["Si", -3.324, 2.882, 7.186], ["Si", 1.636, 8.61, 7.196], ["Si", 6.688, 4.314, 7.196], ["Si", -0.844, 5.798, 7.196], ["Ni", 3.317, 7.174, 7.918], ["Ni", 0.837, 4.383, 7.912], ["Ni", -6.705, 5.736, 7.912], ["Ni", -1.635, 1.45, 7.918], ["Ni", 4.622, 3.566, 7.912], ["Ni", -2.928, 5.062, 7.918], ["Ni", -0.415, 7.92, 8.108], ["Si", 2.494, 2.882, 8.578], ["Si", 5.008, 5.749, 8.646], ["Si", -5.008, 4.31, 8.647], ["Si", -1.246, 3.627, 8.646], ["Si", 1.271, 6.503, 8.844], ["Si", 8.696, 5.052, 8.844], ["Si", -2.487, 7.169, 8.844], ["Si", 0.856, 4.378, 10.281], ["Si", -6.709, 5.756, 10.281], ["Si", 4.607, 3.554, 10.282], ["Si", 3.349, 7.156, 10.306], ["Si", -1.635, 1.489, 10.306], ["Si", -2.962, 5.044, 10.306], ["Si", -0.416, 7.922, 10.527], ["Ni", 2.493, 2.883, 10.776], ["Ni", 5.053, 5.733, 10.874], ["Ni", -5.045, 4.28, 10.874], ["Ni", -1.255, 3.676, 10.874], ["Ni", 1.327, 6.51, 11.231], ["Ni", -0.064, 0.061, 11.232], ["Ni", -2.509, 7.119, 11.232], ["Si", -3.325, 2.883, 11.635], ["Si", 3.035, 4.948, 11.733], ["Si", 0.434, 2.321, 11.734], ["Si", -4.716, 6.42, 11.734], ["Si", 6.484, 4.28, 11.949], ["Si", 1.707, 8.806, 11.949], ["Si", -0.712, 5.642, 11.949], ["Si", 8.015, 5.165, 13.621], ["Si", 1.707, 7.039, 13.621], ["Si", -2.242, 6.526, 13.621], ["Si", 4.011, 4.386, 13.836], ["Si", 0.434, 3.447, 13.836], ["Si", -5.692, 5.858, 13.837], ["Si", -3.325, 2.885, 13.935], ["Ni", 6.217, 3.688, 14.338], ["Ni", -0.064, 5.707, 14.338], ["Ni", -7.4, 4.296, 14.338], ["Ni", -1.255, 2.092, 14.696], ["Ni", 3.681, 6.527, 14.696], ["Ni", -3.673, 5.073, 14.696], ["Ni", 2.493, 2.885, 14.794], ["Si", -0.416, 7.923, 15.042], ["Si", 5.765, 5.762, 15.264], ["Si", -1.635, 4.28, 15.264], ["Si", -5.377, 3.651, 15.264], ["Si", -4.12, 7.253, 15.288], ["Si", 2.017, 5.05, 15.288], ["Si", 0.856, 1.39, 15.289], ["Si", 6.24, 3.637, 16.726], ["Si", -0.031, 5.754, 16.726], ["Si", -7.455, 4.304, 16.726], ["Si", -1.246, 2.141, 16.923], ["Si", 3.718, 6.497, 16.923], ["Si", -3.718, 5.058, 16.923], ["Si", 2.494, 2.886, 16.992], ["Ni", -0.415, 7.924, 17.462], ["Ni", 5.798, 5.745, 17.651], ["Ni", -4.105, 7.24, 17.658], ["Ni", -1.635, 4.318, 17.652], ["Ni", 2.022, 5.071, 17.658], ["Ni", 0.837, 1.385, 17.658], ["Ni", -5.409, 3.633, 17.652], ["Si", 7.883, 5.008, 18.374], ["Si", -2.039, 6.493, 18.374], ["Si", 1.636, 7.234, 18.374], ["Si", -3.324, 2.886, 18.384], ["Si", 4.129, 4.342, 18.409], ["Si", -5.79, 5.78, 18.409], ["Si", 0.415, 3.575, 18.409], ["Si", -4.136, 7.22, 19.973], ["Si", -0.415, 7.925, 19.875], ["Si", -5.412, 3.614, 19.968], ["Si", -1.65, 4.332, 19.968], ["Si", 2.055, 5.056, 19.973], ["Si", 5.816, 5.753, 19.968], ["Si", 0.834, 1.423, 19.973], ["Ni", -2.053, 6.498, 20.721], ["Ni", 1.64, 7.221, 20.721], ["Ni", -3.324, 2.887, 20.712], ["Ni", 0.416, 3.584, 20.739], ["Ni", 4.136, 4.337, 20.739], ["Ni", 7.894, 5.019, 20.721], ["Ni", -5.798, 5.778, 20.739], ["Si", 2.493, 2.887, 21.52], ["Si", 6.224, 3.607, 21.511], ["Si", -7.475, 4.335, 21.511], ["Si", -3.723, 5.051, 21.499], ["Si", 0.005, 5.758, 21.511], ["Si", 3.728, 6.499, 21.499], ["Si", -1.251, 2.15, 21.499], ["Si", -2.069, 6.492, 23.058], ["Si", 1.654, 7.211, 23.058], ["Si", -3.324, 2.888, 23.056], ["Si", 0.417, 3.602, 23.069], ["Si", 4.15, 4.329, 23.069], ["Si", 7.895, 5.038, 23.058], ["Si", -5.813, 5.771, 23.069], ["Ni", 0.002, 5.764, 23.842], ["Ni", 3.734, 6.493, 23.833], ["Ni", -1.249, 2.16, 23.833], ["Ni", 2.493, 2.888, 23.851], ["Ni", 6.229, 3.608, 23.842], ["Ni", -7.478, 4.331, 23.842], ["Ni", -3.732, 5.049, 23.833], ["Si", -4.154, 7.205, 24.622], ["Si", -0.415, 7.927, 24.618], ["Si", -5.399, 3.612, 24.619], ["Si", -1.66, 4.323, 24.619], ["Si", 2.079, 5.049, 24.622], ["Si", 5.813, 5.768, 24.619], ["Si", 0.829, 1.449, 24.622]], "upper_crystal": {"fills_the_heights_above_A": 25.397, "vectors_A": [[2.4933, -2.879, 0.0], [3.7399, 0.7197, 0.0], [2.0777, -0.7197, 3.1097]], "atoms_A": [["Ni", 0.416, 3.609, 11.403], ["Si", 0.416, 3.609, 13.736], ["Si", 0.416, 3.609, 18.4]]}}, "run_times": ["r²SCAN relaxation between two leads, in our DFT code (266 atoms): 334 s on 32 vCPUs (Intel Xeon).", "r²SCAN transmission in our DFT code (378 atoms): 626 s on one H100.", "PBEsol transmission in our DFT code (378 atoms): 503 s on one H100.", "LAK transmission in our DFT code (378 atoms): 737 s on one H100."]}